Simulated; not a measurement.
{"formula": "Ca2SiS4", "space_group": "P2_1", "property": "elastic stiffness", "method": {"name": "r²SCAN, from the stresses under strains of about 1% with the atoms relaxed, at 0 K", "program": "dft", "known_error": "In our tests of r²SCAN on semiconductors and insulators without moments, the bulk modulus was typically 6% from the measured one (167 crystals), and the shear modulus 4%, mostly too high (57)."}, "notes": ["The constants are the independent ones, in Voigt's notation, with x along a and y in the plane of a and b.", "The first three moduli are a polycrystal's, as Hill's means of Reuss's and Voigt's bounds, and they give the sound speeds and the Debye temperature. The hydrostatic bulk modulus is a single crystal's, in the limit of zero pressure. The minimum conductivity is Cahill's estimate of what vibrations alone would carry in the same solid fully disordered, at high temperature, and isn't the crystal's.", "An elastically stable crystal can still have unstable vibrations.", "The remaining notes are on the crystal's structure and ground state.", "The gap in r²SCAN is typically 20 to 30% too narrow, by our tests."], "caution": "The crystal's structure or ground state is in some doubt; see the notes after the results.", "structure": {"cell": {"a": 6.425, "b": 6.667, "c": 7.676, "beta": 107.52}, "sites": [["Ca", "2a", 0.2179, 0, 0.0505], ["Ca", "2a", 0.2568, 0.0138, 0.5641], ["Si", "2a", 0.2361, 0.4623, 0.8053], ["S", "2a", 0.0077, 0.7348, 0.2619], ["S", "2a", 0.0387, 0.7247, 0.752], ["S", "2a", 0.4153, 0.4205, 0.0821], ["S", "2a", 0.4322, 0.4281, 0.629]], "relaxed_in": "r²SCAN", "starting_structure": "a calculated one from the Open Quantum Materials Database"}, "values": {"bulk_modulus_GPa": 43.2, "shear_modulus_GPa": 25.1, "young_modulus_GPa": 63.2, "poisson_ratio": 0.26, "elastically_stable": true, "elastic_constants_GPa": {"C11": 87.1, "C12": 23.5, "C13": 28.5, "C22": 75.7, "C23": 20.9, "C33": 82.1, "C44": 21.0, "C55": 27.5, "C66": 22.0, "C15": -8.4, "C25": 1.6, "C35": -0.6, "C46": -0.7}, "density_g_per_cm3": 2.5, "hydrostatic_bulk_modulus_GPa": 43.0, "bulk_modulus_bounds_GPa": [43.0, 43.4], "shear_modulus_bounds_GPa": [24.7, 25.6], "universal_anisotropy_index": 0.18, "bulk_over_shear_modulus": 1.72, "young_moduli_along_x_y_z_GPa": [70.8, 66.5, 70.2], "linear_compressibilities_along_x_y_z_per_TPa": [6.74, 8.99, 7.56], "longitudinal_sound_speed_km_per_s": 5.53, "transverse_sound_speed_km_per_s": 3.17, "mean_sound_speed_km_per_s": 3.52, "debye_temperature_K": 372, "minimum_lattice_thermal_conductivity_W_per_m_K": 0.83}, "ground_state": {"method": "r²SCAN", "program": "dft", "energy_above_hull_meV_per_atom": 39, "magnetic_order": "none"}, "notes_on_the_results": {"notes": ["The remaining notes are on the crystal's structure and ground state.", "The crystal lies 39 meV per atom above another structure of this formula, one from the Materials Project in space group Pnma."]}, "run_times": {"this_property": ["r²SCAN relaxation in a fixed cell for the elastic constants, 9 runs (14 atoms, 60 k-points): from 12 s (4 steps) to 43 s (5 steps) on 16 vCPUs (Intel Xeon), summing to 4.0 min."]}}